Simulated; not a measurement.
{"formula": "Sc3MoB7", "space_group": "Cmcm", "property": "Bader charges", "method": {"name": "r²SCAN, with Bader's analysis of the density", "program": "our DFT code", "known_error": "In our tests on over 100 crystals, our DFT code's and VASP's mean charges of an element differed by 0.01 e in the median, and by about 0.3 e at most, in perchlorates, where our DFT code's match a calculation with all the electrons."}, "notes": ["Sites are numbered by element in the order of the structure's list, and are given only where an element's atoms differ by 0.05 e or more.", "A Bader charge is not an oxidation state: in a salt it's usually smaller, and in an alloy it also counts how the atoms share the space.", "Our own script averages the atoms' charges, and gives any maximum of the density on a bond between two like atoms of a non-metal or metalloid to those atoms.", "Electrons between the atoms, as in an electride, count as an atom's unless the density has a maximum there."], "caution": "The crystal's structure or ground state is in some doubt; see the notes after the results.", "structure": {"cell": {"a": 3.309, "b": 15.108, "c": 9.159}, "sites": [["Sc", "4c", 0, 0.2453, 0.25], ["Sc", "8f", 0, 0.1075, 0.5566], ["Mo", "4c", 0, 0.051, 0.25], ["B", "4c", 0, 0.444, 0.25], ["B", "8f", 0, 0.2714, 0.5329], ["B", "8f", 0, 0.3639, 0.6469], ["B", "8f", 0, 0.484, 0.5901]], "relaxed_in": "r²SCAN", "starting_structure": "a calculated one from the Alexandria database"}, "values": {"mean_charges_e": {"Sc": 1.6, "Mo": 0.77, "B": -0.8}, "charges_of_unlike_sites_e": {"B1": -1.12, "B2": -0.79, "B3": -0.74, "B4": -0.69}, "mean_basin_volumes_Å3": {"Sc": 9.9, "Mo": 12.6, "B": 10.3}}, "ground_state": {"method": "r²SCAN", "program": "our DFT code", "energy_above_hull_meV_per_atom": 70, "magnetic_order": "none"}, "notes_on_the_results": {"notes": ["The remaining notes are on the crystal's structure and ground state.", "The ground state's bands, in r²SCAN, touch or overlap only slightly, and that functional can close a real gap."]}, "run_times": {"this_property": ["Our DFT code, r²SCAN single point with Bader charges (22 atoms, 450 k-points): 19 s on 16 vCPUs (AMD EPYC)."]}}